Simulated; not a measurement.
{"formula": "La2Si3O9", "space_group": "P6_3/m", "property": "surface energy and band edges", "of": {"face": "(0 0 0 1)", "termination": "La, with 3 O at 1.47 Å beneath it as cut"}, "method": {"name": "r²SCAN on a slab, with HSE06 for the band edges that are marked so", "program": "dft", "known_error": "In our tests on ten faces, ionisation energies were on average 0.4 eV off in HSE06 and 0.8 in r²SCAN, and up to 1.1 and 1.7 too low (MgO), and seven faces' affinities 0.3 and 0.4 eV off on average, and up to 0.9 and 1.2; the surface energy is untested."}, "notes": ["The cut isn't flat, but goes round some atoms.", "The cut breaks 15.0 La–O (2.51 Å) bonds per nm², for the two new faces together.", "The slab is bare and stoichiometric. A learned potential (PET-OMat) chose its cut and starting positions, from which r²SCAN relaxed it, with its middle held. A reconstruction may have been missed.", "The remaining notes are on the crystal's structure and ground state.", "The gap in r²SCAN is typically 20 to 30% too narrow, by our tests."], "caution": "The crystal's structure or ground state is in some doubt; see the notes after the results.", "structure": {"cell": {"a": 6.786, "c": 10.161}, "sites": [["La", "4f", "1/3", "2/3", 0.0272], ["Si", "6h", 0.2738, 0.0398, 0.25], ["O", "6h", 0.0338, 0.7938, 0.25], ["O", "12i", 0.0419, 0.6362, 0.6175]], "relaxed_in": "r²SCAN", "starting_structure": "a calculated one from the Materials Project", "slab": {"atoms": 84, "thickness_A": 30.5, "surface_cell": {"a": 6.79, "b": 6.79, "gamma": 120.0}}}, "values": {"surface_energy_J_per_m2": 1.23, "ionisation_energy_eV": 2.93, "electron_affinity_eV": -1.97, "ionisation_energy_hse06_eV": 3.59, "electron_affinity_hse06_eV": -2.52, "tensile_surface_stress_averaged_over_directions_N_per_m": -1.9, "outer_atoms_move_out_from_slab_middle_A": {"La": -0.46}}, "ground_state": {"method": "r²SCAN", "program": "dft", "energy_above_hull_meV_per_atom": 43, "magnetic_order": "none"}, "notes_on_the_results": {"notes": ["The slab's lowest empty level lies 2.3 eV below the crystal's conduction band. It isn't counted as a state of the face, since it is bound by under 0.7 eV, if at all, and so probably spreads into the vacuum.", "The remaining notes are on the crystal's structure and ground state.", "Learned potentials relaxed some other structures of this formula and put them higher, and DFT didn't calculate them, so one may still be lower."]}, "run_times": {"this_property": ["The learned potential PET-OMat, first guess at the structure, which DFT may not use (28 atoms): 8 s on 4 vCPUs (Intel Xeon).", "The learned potential PET-OMat, screening and relaxations of candidate slabs, 4 runs: from 2.0 min (at most 128 atoms, 1 face) to 11 min (at most 200 atoms, 3 faces) on 16 vCPUs (AMD EPYC), summing to 27 min.", "r²SCAN relaxation in a fixed cell (56 atoms, 6 k-points, cell with vacuum, 7 steps): 61 s on 4 vCPUs (AMD EPYC 9R45).", "r²SCAN relaxation in a fixed cell, 5 runs (cell with vacuum): from 22 s (56 atoms, 9 k-points, 7 steps) to 83 s (112 atoms, 6 k-points, 7 steps) on 16 vCPUs (AMD EPYC), summing to 3.9 min.", "r²SCAN single point, 8 runs (cell with vacuum): from 11 s (56 atoms, 9 k-points) to 40 s (112 atoms, 6 k-points) on 16 vCPUs (AMD EPYC), summing to 3.0 min.", "r²SCAN single point, 4 runs: from 11 s (28 atoms, 3×3×3 k-mesh) to 21 s (56 atoms, 4 k-points, cell with vacuum) on 4 vCPUs, summing to 66 s.", "r²SCAN single point with band energies, 3 runs (cell with vacuum): from 29 s (84 atoms, 9 k-points, bands at 8 k-points) to 1.9 min (112 atoms, 6 k-points, bands at 17 k-points) on 16 vCPUs (AMD EPYC), summing to 3.5 min.", "r²SCAN single point with band energies (28 atoms, 18 k-points, bands at 1 k-point): 10 s on 4 vCPUs (AMD EPYC).", "HSE06 single point with band energies (28 atoms, 18 k-points, bands at 1 k-point): 13 s on 16 vCPUs (AMD EPYC).", "HSE06 single point, 3 runs (cell with vacuum): from 8.1 min (56 atoms, 4 k-points) to 60 min (84 atoms, 2 k-points) on 16 vCPUs (AMD EPYC), summing to 90 min.", "Together these used 34 vCPU-hours.", "These runs were for 3 cuts of its faces together."]}}